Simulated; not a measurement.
{"formula": "Ca3Mg7In4", "space_group": "C2/m", "property": "Bader charges", "method": {"name": "r²SCAN, with Bader's analysis of the density", "program": "our DFT code", "known_error": "In our tests on over 100 crystals, our DFT code's and VASP's mean charges of an element differed by 0.01 e in the median, and by about 0.3 e at most, in perchlorates, where our DFT code's match a calculation with all the electrons."}, "notes": ["Sites are numbered by element in the order of the structure's list, and are given only where an element's atoms differ by 0.05 e or more.", "A Bader charge is not an oxidation state: in a salt it's usually smaller, and in an alloy it also counts how the atoms share the space.", "Our own script averages the atoms' charges, and gives any maximum of the density on a bond between two like atoms of a non-metal or metalloid to those atoms.", "Electrons between the atoms, as in an electride, count as an atom's unless the density has a maximum there."], "values": {"mean_charges_e": {"Ca": 1.34, "Mg": 1.08, "In": -2.91}, "charges_of_unlike_sites_e": {"Ca1": 1.39, "Ca2": 1.32, "Mg1": 0.79, "Mg2": 1.13, "Mg3": 1.3, "Mg4": 0.98, "In1": -3.07, "In2": -2.75}, "mean_basin_volumes_Å3": {"Ca": 16.6, "Mg": 12.7, "In": 56.4}}, "structure": {"cell": {"a": 17.248, "b": 4.773, "c": 10.986, "beta": 126.38}, "sites": [["Ca", "2a", 0, 0, 0], ["Ca", "4i", 0.3006, 0, 0.2891], ["Mg", "2c", 0, 0, 0.5], ["Mg", "4i", 0.159, 0, 0.422], ["Mg", "4i", 0.3266, 0, 0.9881], ["Mg", "4i", 0.4895, 0, 0.6854], ["In", "4i", 0.1135, 0, 0.8293], ["In", "4i", 0.3406, 0, 0.737]], "relaxed_in": "r²SCAN", "starting_structure": "a calculated one from the Alexandria database"}, "ground_state": {"method": "r²SCAN", "program": "our DFT code", "energy_above_hull_meV_per_atom": 10, "magnetic_order": "none"}, "run_times": {"this_property": ["Our DFT code, r²SCAN single point with Bader charges (14 atoms, 288 k-points): 22 s on 16 vCPUs (AMD EPYC)."]}}